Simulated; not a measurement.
{"formula": "La3Y2In", "space_group": "P-1", "property": "magnetic moments under pressure", "method": {"name": "r²SCAN, from cells of slightly less and more volume with the shape and atoms relaxed, at 0 K", "program": "dft", "known_error": "In our tests of r²SCAN on three strongly magnetic metals, the net moment's fall with pressure was within 12% of the measured one in two of them, but three times too small in YFe₂, and in 29 crystals whose d ln m/d ln V was 1 or more, another meta-GGA found no magnetic order in half, and typically differed by a factor of two in the rest."}, "caution": "The crystal's structure or ground state is in some doubt; see the notes after the results.", "structure": {"cell": {"a": 6.698, "b": 6.817, "c": 9.696, "alpha": 97.96, "beta": 95.52, "gamma": 114.96}, "sites": [["La", "2i", 0.0644, 0.303, 0.2539], ["La", "2i", 0.2817, 0.9748, 0.0451], ["La", "2i", 0.4116, 0.6444, 0.6265], ["Y", "2i", 0.1151, 0.8503, 0.398], ["Y", "2i", 0.2433, 0.4489, 0.9342], ["In", "2i", 0.4236, 0.176, 0.7104]], "relaxed_in": "r²SCAN", "starting_structure": "a calculated one from the Alexandria database"}, "values": {"log_moment_slope_with_log_volume": 3.76, "hydrostatic_bulk_modulus_GPa": 35.8}, "ground_state": {"method": "r²SCAN", "program": "dft", "energy_above_hull_meV_per_atom": 60, "magnetic_order": "ferromagnetic", "kind_of_order_is_decided_in_this_method": false}, "notes_on_the_results": {"notes": ["With 2% less and more volume (steps of 0.02 in ln V), and the shape and atoms relaxed, in the same magnetic order, the pressure changes by +0.74 and −0.69 GPa, which is a bulk modulus of 35.8 GPa. Each 1% of volume changes a by 0.37%, b by 0.26% and c by 0.37%, and the angles too.", "The integral of the spin density's size, which is 0.12 μB per atom, changes by −7.21% when squeezed and by +7.83% when stretched, so d ln m/d ln V is 3.76. The net moment changes by +0.013 and −0.017 μB per formula unit.", "The remaining notes are on the crystal's structure and ground state.", "The magnetic order is undecided, since the lowest states are too close to rank with confidence. DFT often gives a metal weak moments that the real one lacks, so this one's may not be real."]}, "run_times": {"this_property": ["r²SCAN relaxation in a fixed cell, 9 runs (12 atoms, 280 k-points, spin-polarised): from 8.8 min (4 steps) to 21 min (6 steps) on 16 vCPUs, summing to 2.3 h."]}}